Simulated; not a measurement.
{"formula": "Ca3TeO6", "space_group": "P2_1/c", "property": "Bader charges", "method": {"name": "r²SCAN, with Bader's analysis of the density", "program": "our DFT code", "known_error": "In our tests on over 100 crystals, our DFT code's and VASP's mean charges of an element differed by 0.01 e in the median, and by about 0.3 e at most, in perchlorates, where our DFT code's match a calculation with all the electrons."}, "notes": ["A Bader charge is not an oxidation state: in a salt it's usually smaller, and in an alloy it also counts how the atoms share the space.", "Our own script averages the atoms' charges, and gives any maximum of the density on a bond between two like atoms of a non-metal or metalloid to those atoms.", "The values leave out spin–orbit coupling.", "The remaining notes are on the crystal's structure and ground state.", "The gap in r²SCAN is typically 20 to 30% too narrow, by our tests."], "structure": {"cell": {"a": 5.565, "b": 5.812, "c": 9.742, "beta": 124.55}, "sites": [["Ca", "2a", 0, 0, 0], ["Ca", "4e", 0.2287, 0.055, 0.745], ["Te", "2d", 0.5, 0, 0.5], ["O", "4e", 0.1689, 0.1784, 0.4505], ["O", "4e", 0.2599, 0.7258, 0.43], ["O", "4e", 0.3885, 0.0542, 0.2753]], "relaxed_in": "r²SCAN", "starting_structure": "a calculated one from the Materials Project"}, "values": {"mean_charges_e": {"Ca": 1.6, "Te": 3.43, "O": -1.37}, "mean_basin_volumes_Å3": {"Ca": 11.7, "Te": 8.3, "O": 14.4}}, "ground_state": {"method": "r²SCAN", "program": "our DFT code", "energy_above_hull_meV_per_atom": 0, "magnetic_order": "none"}, "run_times": {"this_property": ["Our DFT code, r²SCAN single point with Bader charges (20 atoms, 150 k-points): 11 s on 16 vCPUs (AMD EPYC)."]}}